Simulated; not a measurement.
{"fragment": "H", "formula": "H", "covered_by": "I*, 5 in the cell, or 5.0 a nm²", "face": "Rh(111)", "about": "Part of a network of reactions for the thermal atomic layer deposition of Rh on itself. The slab was cut from the crystal at rev-vdW-DF2's lattice (a = 3.811 Å), and is 6.6 Å thick, with its lowest 50% of atoms held. In rev-vdW-DF2's tests of this slab with Cl, CO and an adatom, a finer k-mesh than the energies' moved an energy of adsorption by up to 0.01 eV (0.6%), a wider cell (where the site was the same) by 0.04 eV (2.1%), and more held layers by 0.06 eV (3.0%), where the percentages are of those energies' mean size. The clean slab has no moment in rev-vdW-DF2, but r²SCAN+rVV10 has a magnetic state that is 3 meV an atom lower, which isn't used.", "method": "Plane-wave PAW DFT in our DFT code. rev-vdW-DF2 made the structures and vibrations, from starts that learned potentials proposed, and r²SCAN+rVV10, optB88-vdW and RPBE are single points on those structures. optB88-vdW is close kin to rev-vdW-DF2, so their agreement shows little. RPBE has no dispersion, so it binds large fragments too weakly, to the slab and to each other. A star marks what is adsorbed. Energies are electronic, with no zero-point energy unless they say so. PET-MAD ran with D3 dispersion. The slab is Rh64, with its lowest 32 atoms held, in a cell of 1.01 nm² by 22.5 Å, with a dipole correction. Its k-mesh is 2×2 shifted for structures and 3×3 shifted for energies, which are extrapolated from a Gaussian smearing of 0.2 eV. Each energy had a search for lower electronic states. rev-vdW-DF2's also tested for a magnet, and the other methods have spin only where it found one. In a bond or a structure the slab's atoms are marked (s) and the layer's (l), and z is from the slab's highest atom under the layer alone. Atoms count as bonded within 1.22 times the sum of their covalent radii plus 0.1 Å, and hollows of different stacking aren't told apart. Wavenumbers are with the slab held still, so by the reduced mass the stretch of a bond to one of its atoms is too low, by up to about half where that atom is much the lighter. The layer is held still too, so the stretch of a heavy atom's bond to one of its light atoms can be several times too low. The layer's copies are spectators, and whatever the equation names is added to them. Every structure has that same count, which stay whole on the slab but are arranged anew, and its energy is taken against the layer alone, as its own search arranged it, which needn't be the lowest way. What is added can squeeze the spectators into the rest of a small cell, which can cost more than on a wide face at this coverage. Only a metal atom that is added, bare or in a complex, may bond to spectators, and not if one of its ligands is their like. Any other bond to one counts as another species, and so as another step. Whether such a layer would form, or last at a process's temperature, isn't tested here.", "the_layer_alone_in_rev-vdW-DF2": {"copies_by_their_bonds": {"I to 3 Rh": 4, "I to 2 Rh": 1}}, "known_errors": ["Against 9 binding energies of H, O and small molecules on Ru, Rh and Ir, derived from measurements, the mean absolute error was 0.33 eV (29% of the mean size) in rev-vdW-DF2, 0.49 (43%) in r²SCAN+rVV10, 0.33 (29%) in optB88-vdW and 0.29 (25%) in RPBE. In rev-vdW-DF2, all of them were too strong. RPBE's error is mostly that of NH₃ and two alkanes, which it binds too weakly or not at all. In rev-vdW-DF2, 7 differences between them of over 0.2 eV (0.61 on average) were 25% off, and 100% had the right sign. So rev-vdW-DF2 missed our pass mark (0.2 eV and 25%, with differences under 50% off and 85% right in sign). Trends between faces are barely tested. No measured case had a halogen, a precursor or a large ligand, or was on Mo or a compound.", "That check is of clean faces. Among spectators only two values were checked, water's binding among O on Ru and CO's barrier to burning among O on Rh (with 0.44 of a layer, against the measured 0.5), and the mean absolute error was 0.18 eV (20% of the mean size) in rev-vdW-DF2, 0.33 (37%) in r²SCAN+rVV10, 0.18 (21%) in optB88-vdW and 0.27 (30%) in RPBE. These are too few for a pass.", "A lower arrangement may exist. A fragment that is no step's reactant has seldom had such a start.", "Of 161 random states and tops on covered faces, a search twice as long from another seed found one lower by over 0.1 eV for 29 (18%), by 1.12 eV at most, and only a higher one for 25. It found one for 1 of the 2 that had none.", "In 14 random cases with no spin in the narrower cells, VASP's r²SCAN+rVV10 gave the saddles' heights over their two ends within 0.008 eV of this program's on average (1.0% of their mean size), and 0.04 eV at worst."], "search": "The learned potential PET-MAD relaxed 72 starts, and then 32 changes to the lowest. Some were set aside, as it bonded to a spectator (9 starts). Another learned potential relaxed the lowest again. DFT relaxed 5 of the proposed structures.", "reaction": "0.5 H2(g) → H*", "its_energy_eV": {"covered": {"rev-vdW-DF2": -0.35, "r²SCAN+rVV10": -0.45, "optB88-vdW": -0.28, "RPBE": -0.18, "range": "0.27 eV, 86% of their mean size (0.17 eV without RPBE)", "signs": "agree"}, "clean": {"rev-vdW-DF2": -0.52, "r²SCAN+rVV10": -0.64, "optB88-vdW": -0.46, "RPBE": -0.37}}, "rise_from_the_clean_face_eV": {"rev-vdW-DF2": 0.17, "r²SCAN+rVV10": 0.18, "optB88-vdW": 0.18, "RPBE": 0.2, "range": "0.03 eV, 16% of their mean size (0.01 eV without RPBE)", "signs": "agree"}, "in_rev-vdW-DF2": {"bonded": "H to 3 Rh", "bonded_on_the_clean_face": "H to 3 Rh", "bonds_to_the_slab_Å": {"H1–Rh(s)": [1.78, 1.85, 1.87]}, "bader_charge_e": -0.14, "work_function_eV": {"the_layer_alone": 4.5, "with_it": 4.51}, "wavenumbers_cm-1": "700 817 1207", "to_the_nearest_spectators_Å": ["H1–I(l) 3.18", "H1–I(l) 3.43", "H1–I(l) 4.15"], "structure_Å": "H1 0.00 0.00 0.96; Rh(s) -0.07 -1.62 0.02; Rh(s) -1.42 0.74 0.03; Rh(s) 1.30 0.72 -0.03; I(l) -1.55 -2.50 2.17; I(l) -2.80 1.54 2.20; I(l) 2.51 -3.07 2.19"}, "run_times": ["a search for a fragment's layers with the learned potential PET-MAD (74 atoms): 710 s on 16 vCPUs (AMD EPYC).", "anneals by molecular dynamics, and relaxations with a learned potential, and not DFT (69 atoms): 116 s on one shared H100.", "relaxations with a learned potential, and not DFT, 2 runs (69 to 70 atoms): 1 to 2 s each on one shared H100.", "rev-vdW-DF2 relaxation of a slab in our DFT code, 9 runs (69 to 70 atoms): 35 to 153 s each on 16 vCPUs (AMD EPYC, Intel Xeon).", "rev-vdW-DF2 single point on a slab in our DFT code, with a search for lower electronic states, 3 runs (69 to 70 atoms): 27 to 641 s each on 16 vCPUs (AMD EPYC, Intel Xeon).", "a search for a fragment's poses with the learned potential PET-MAD (65 atoms): 43 s on 16 vCPUs (AMD EPYC).", "a search for a fragment's poses among spectators with the learned potential PET-MAD (70 atoms): 218 s on 16 vCPUs (Intel Xeon).", "r²SCAN+rVV10 single point on a slab in our DFT code, with a search for lower electronic states, 2 runs (69 to 70 atoms): 126 to 207 s each on 16 vCPUs (AMD EPYC, Intel Xeon).", "optB88-vdW single point on a slab in our DFT code, with a search for lower electronic states, 2 runs (69 to 70 atoms): 55 to 66 s each on 16 vCPUs (AMD EPYC, Intel Xeon).", "RPBE single point on a slab in our DFT code, with a search for lower electronic states, 2 runs (69 to 70 atoms): 26 to 92 s each on 16 vCPUs (AMD EPYC, Intel Xeon).", "rev-vdW-DF2 force constants of an adsorbate by finite differences in our DFT code (70 atoms): 316 s on 16 vCPUs (Intel Xeon)."]}